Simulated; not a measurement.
{"formula": "Ca2BiHfO6", "space_group": "R3", "property": "a calculation that gave no result", "of": {"calculation": "the phonons' Boltzmann equation", "settings": {"functional": "r2SCAN", "temperature": 300, "grain": 100}}, "method": {"name": "the phonons' Boltzmann equation, for the crystal as relaxed in r²SCAN", "program": "dft"}, "notes": ["The remaining notes are on the crystal's structure and ground state.", "r²SCAN can choose the wrong magnetic order, or give one to a crystal that really has none."], "caution": "The crystal's structure or ground state is in some doubt; see the notes after the results.", "structure": {"cell": {"a": 5.738, "c": 14.712}, "sites": [["Ca", "3a", 0, 0, 0], ["Ca", "3a", 0, 0, 0.4976], ["Bi", "3a", 0, 0, 0.2207], ["Hf", "3a", 0, 0, 0.7184], ["O", "9b", 0.0599, 0.7201, 0.7837], ["O", "9b", 0.0696, 0.3705, 0.2885]], "relaxed_in": "r²SCAN", "starting_structure": "a calculated one from the Alexandria database"}, "ground_state": {"method": "r²SCAN", "program": "dft", "energy_above_hull_meV_per_atom": 74, "magnetic_order": "antiferromagnetic"}, "notes_on_the_results": {"notes": ["The conductivity isn't settled, since in 4 of the 35 pairs of displaced supercells the electrons settled with other magnetic moments than the crystal's at rest.", "The remaining notes are on the crystal's structure and ground state.", "In r²SCAN, a gap as narrow as this crystal's is often half the real one, or less.", "By the formula's charges, its Bi has a partly filled s shell, so in the real crystal those ions may split into two valences, and have no moments. In our tests the lowest forms of BaBiO₃, SrBiO₃ and BiO₂ had two Bi sites and no moments."]}, "run_times": {"this_calculation": ["Drawing of randomly displaced supercells: 2 s on 4 vCPUs (AMD EPYC).", "r²SCAN single point, 74 runs (spin-polarised): from 30 s (60 atoms, 25 k-points) to 17 min (100 atoms, 48 k-points) on 16 vCPUs, summing to 3.1 h.", "Together these used 50 vCPU-hours."]}}